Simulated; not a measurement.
{"step": "Cu(hfac)(vtms)* + H* → Cu(vtms)* + Hhfac*", "abbreviations": {"vtms": "vinyltrimethylsilane, SiC5H12", "Hhfac": "hexafluoroacetylacetone (enol), C5H2O2F6", "hfac": "hexafluoroacetylacetonate, C5HO2F6"}, "face": "θ-CuAl₂(001)", "about": "Part of a network of reactions for the thermal atomic layer deposition of CuAl2 on itself. The slab was cut from the crystal at rev-vdW-DF2's lattice (a = 6.044, c = 4.870 Å), and is 7.1 Å thick, with its lowest 55% of atoms held and Al outermost. In rev-vdW-DF2 it had the lowest surface energy of 29 endings of 9 low-index faces that aren't polar, each in its smallest cell, at chemical potentials midway between those of the film's equilibria with its two neighbouring solids. In rev-vdW-DF2's tests of this slab with Cl, CO and an adatom, a finer k-mesh than the energies' moved an energy of adsorption by up to 0.07 eV (5.8%), a wider cell (where the site was the same) by 0.02 eV (1.8%), and more held layers by 0.10 eV (8.0%), where the percentages are of those energies' mean size. The film is taken to be this form of the crystal, though it may grow in another, or be amorphous.", "method": "Plane-wave PAW DFT in our DFT code. rev-vdW-DF2 made the structures and vibrations, from starts that learned potentials proposed, and r²SCAN+rVV10, optB88-vdW and RPBE are single points on those structures. optB88-vdW is close kin to rev-vdW-DF2, so their agreement shows little, and RPBE has no dispersion, so it binds large fragments too weakly. A star marks what is adsorbed. Each fragment is alone in its cell on a clean face, where a film that grows is crowded and rough. Energies are electronic, with no zero-point energy unless they say so. The slab is Al80Cu30, with its lowest 60 atoms held, in a cell of 1.83 nm² by 27.5 Å, with a dipole correction. Its k-mesh is 2×2 shifted for structures and 3×3 for energies, which are extrapolated from a Gaussian smearing of 0.2 eV. Each energy had a search for lower electronic states. rev-vdW-DF2's also tested for a magnet, and the other methods have spin only where it found one. Wavenumbers are with the slab held still, so by the reduced mass the stretch of a bond to one of its atoms is too low, by up to about half where that atom is much the lighter. Reactants and products are each at their lowest found, and apart, from runs that aren't among those timed here. For a metal complex that any cycle doses, a whole silane, H2, O2, O3 and N2O, that is only among the forms in which it lands from the gas. Atoms count as bonded within 1.22 times the sum of their covalent radii plus 0.1 Å, and hollows of different stacking aren't told apart.", "search": "The learned potential PET-MAD began 64 scans, and refined the lowest, which it also tried at 24 other places. Another learned potential climbed from 32 copies of the lowest tops. DFT tried 2 of the lowest paths, and a lower one may exist. Moves between sites and conformers are taken to be faster than the step. One calculator jumped between all these structures, which is the likely cause of any warning on its trajectory's energy.", "known_errors": ["Against 15 barriers of small molecules on Ru, Rh, Ir and NiAl, derived from measurements (three are those of functionals that match molecular beams, one of them RPBE), the mean absolute error was 0.41 eV (46% of the mean size) in rev-vdW-DF2, 0.50 (55%) in r²SCAN+rVV10, 0.35 (39%) in optB88-vdW and 0.16 (18%) in RPBE. On average rev-vdW-DF2 put the 7 from the gas 0.56 eV (77%) too low, the 5 splittings on the surface 0.29 eV (31%) too low and the 3 recombinations 0.28 eV (22%) too high. In rev-vdW-DF2, 29 differences between them of over 0.2 eV (0.87 on average) were 58% off, and 86% had the right sign. So rev-vdW-DF2 missed our pass mark (0.2 eV and 25%, with differences under 50% off and 85% right in sign). RPBE met it. Trends between faces are barely tested. No measured case had a halogen, a precursor or a large ligand, or was on Mo or a silicide.", "In all 26 whole reactions that were checked against tabulated enthalpies (of metal halides, carbonyls and RuO₄), all four methods put the way from the gaseous precursor to the film too far uphill, by a mean 1.6 to 1.9 eV a molecule (47% to 57% of the mean size). Their spread doesn't show this error, and how it's shared among the steps is unknown.", "A random 162 steps were searched again on PET-MAD alone, about three times as hard and from another seed. In rev-vdW-DF2 its top was over 0.1 eV lower (about 14% of a typical barrier) in 24, and that much higher in 11. Only 10 of the lower ones were converged saddles that lead to the products, and those were at most 0.5 eV lower.", "As a test of the program alone, VASP made r²SCAN+rVV10 single points on the same structures for 1099 steps of smaller fragments without spin. Its barriers differed from our DFT code's by a mean 0.004 eV (0.6% of their mean size), and by at most 0.03."], "outcome": "On the lowest proposed path DFT couldn't converge this step's saddle, so the barrier is only an estimate, which may be too high or too low. The top is no stationary point: DFT relaxed it with its reacting coordinates held where PET-MAD's path was highest, and with springs on any other bond within the adsorbate that was about to part. Its distances from the slab were held too, as a first relaxation slid away from that point or was otherwise unsound. ", "reaction_energy_eV": {"rev-vdW-DF2": -0.47, "r²SCAN+rVV10": -0.58, "optB88-vdW": -0.3, "RPBE": -0.43, "range": "0.28 eV, 63% of their mean size (0.28 eV without RPBE)", "signs": "agree"}, "in_rev-vdW-DF2": {"apart": {"Cu(hfac)(vtms)*": "Cu to 3 Al; O to 1 Al (×2); C to 1 Al", "H*": "H to 1 Al", "Cu(vtms)*": "Cu to 4 Al and 1 Cu", "Hhfac*": "O to 2 Al; C to 2 Al; C to 1 Al (×2); O to 1 Al"}, "at_the_top": {"bonds_to_the_slab_Å": {"Cu1–Cu(s)": [2.33], "Cu1–Al(s)": [2.47, 2.63, 2.66, 2.69], "O20–Al(s)": [1.86], "C21–Al(s)": [2.09], "C22–Al(s)": [2.4], "O25–Al(s)": [1.82], "H34–Al(s)": [1.82, 1.88]}, "own_bonds_Å": {"Cu1–C2": 2.11, "Cu1–C5": 2.1, "C2–C5": 1.39, "C5–Si7": 1.89, "Si7–C8": 1.88, "Si7–C12": 1.88, "Si7–C16": 1.88, "O20–C21": 1.42, "C21–C22": 1.51, "C22–C24": 1.39, "C24–O25": 1.31, "C24–C26": 1.53, "C26–F27": 1.35, "C26–F28": 1.36, "C26–F29": 1.36, "C21–C30": 1.52, "C30–F31": 1.36, "C30–F32": 1.36, "C30–F33": 1.36}, "bader_charge_e": -3.53, "bader_charges_e": {"Cu1": -0.46, "C2": -0.14, "C5": -0.77, "Si7": 2.79, "C8": -0.71, "C12": -0.7, "C16": -0.72, "O20": -1.19, "C21": 0.03, "C22": -0.26, "C24": 0.63, "O25": -1.33, "C26": 1.72, "F27": -0.61, "F28": -0.65, "F29": -0.65, "C30": 1.69, "F31": -0.63, "F32": -0.65, "F33": -0.65}, "work_function_eV": {"clean": 4.06, "with_it": 4.21}, "d_band_centre_of_the_bonded_atoms_when_clean_eV": -3.81, "largest_move_of_a_slab_atom_Å": 0.52, "wavenumbers_cm-1": "734i 22 35 44 47 54 55 60 65 68 75 79 103 117 122 128 132 139 152 166 170 175 187 203 208 209 236 241 277 297 328 338 340 351 365 373 401 453 487 493 507 549 568 586 602 629 631 656 659 676 683 688 713 738 739 747 787 822 830 831 837 861 907 935 939 1006 1026 1053 1057 1067 1082 1098 1128 1167 1216 1221 1233 1234 1242 1322 1368 1389 1397 1398 1408 1411 1416 1475 1515 2917 2926 2941 2980 2994 3004 3008 3008 3009 3013 3019 3064 3088"}}, "notes": ["Whatever has over nine atoms other than H is in a wider cell than the rest. Each energy is taken against its own cell's clean slab."], "run_times": ["a search for a fragment's poses with the learned potential PET-MAD (143 atoms): 3,573 s on 16 vCPUs (AMD EPYC).", "a search for a step's saddles with the learned potential PET-MAD (144 atoms): 9,190 s on 16 vCPUs (AMD EPYC).", "rev-vdW-DF2 search for a saddle and its ends in our DFT code, with the learned potential PET-MAD choosing the steps (144 atoms): 4,794 s on 16 vCPUs (AMD EPYC).", "rev-vdW-DF2 relaxation of a slab in our DFT code (110 atoms): 31 s on 16 vCPUs (AMD EPYC).", "rev-vdW-DF2 single point on a slab in our DFT code, with a search for lower electronic states, 3 runs (110 to 144 atoms): 26 to 335 s each on 16 vCPUs (AMD EPYC).", "r²SCAN+rVV10 single point on a slab in our DFT code, with a search for lower electronic states, 2 runs (110 to 144 atoms): 165 to 644 s each on 16 vCPUs (AMD EPYC, Intel Xeon).", "optB88-vdW single point on a slab in our DFT code, with a search for lower electronic states, 2 runs (110 to 144 atoms): 61 to 110 s each on 16 vCPUs (AMD EPYC).", "RPBE single point on a slab in our DFT code, with a search for lower electronic states, 2 runs (110 to 144 atoms): 47 to 75 s each on 16 vCPUs (AMD EPYC).", "searches for saddles and their ends with a learned potential, and not DFT (144 atoms): 40 s on one shared H100.", "rev-vdW-DF2 relaxation of a held top in our DFT code, with the learned potential PET-MAD choosing the steps (144 atoms): 159 s on 16 vCPUs (AMD EPYC).", "rev-vdW-DF2 force constants of an adsorbate by finite differences in our DFT code, 6 runs (144 atoms): 752 to 1,203 s each on 16 vCPUs (AMD EPYC)."]}